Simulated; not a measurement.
{"formula": "Ca2Mg5Si8O22(OH)2", "space_group": "C2/m", "property": "Bader charges", "method": {"name": "r²SCAN, with Bader's analysis of the density", "program": "our DFT code", "known_error": "In our tests on over 100 crystals, our DFT code's and VASP's mean charges of an element differed by 0.01 e in the median, and by about 0.3 e at most, in perchlorates, where our DFT code's match a calculation with all the electrons."}, "notes": ["Sites are numbered by element in the order of the structure's list, and are given only where an element's atoms differ by 0.05 e or more.", "A Bader charge is not an oxidation state: in a salt it's usually smaller, and in an alloy it also counts how the atoms share the space.", "Our own script averages the atoms' charges, and gives any maximum of the density on a bond between two like atoms of a non-metal or metalloid to those atoms.", "The remaining notes are on the crystal's structure and ground state.", "The gap in r²SCAN is typically 20 to 30% too narrow, by our tests."], "values": {"mean_charges_e": {"Ca": 1.64, "Mg": 1.77, "H": 0.57, "Si": 3.33, "O": -1.66}, "charges_of_unlike_sites_e": {"O1": -1.44, "O2": -1.69, "O3": -1.7, "O4": -1.68, "O5": -1.65, "O6": -1.69, "O7": -1.69}, "mean_basin_volumes_Å3": {"Ca": 11.7, "Mg": 4.5, "H": 3.1, "Si": 2.8, "O": 15.5}}, "structure": {"cell": {"a": 9.849, "b": 18.033, "c": 5.28, "beta": 104.69}, "sites": [["Ca", "4g", 0, 0.2779, 0], ["Mg", "2c", 0, 0, 0.5], ["Mg", "4g", 0, 0.0878, 0], ["Mg", "4h", 0, 0.1764, 0.5], ["H", "4i", 0.2108, 0, 0.2658], ["Si", "8j", 0.212, 0.3285, 0.6962], ["Si", "8j", 0.2203, 0.4158, 0.2039], ["O", "4i", 0.1101, 0, 0.2154], ["O", "4i", 0.3368, 0, 0.7901], ["O", "8j", 0.1114, 0.0861, 0.7175], ["O", "8j", 0.1184, 0.1715, 0.2239], ["O", "8j", 0.1345, 0.2517, 0.7083], ["O", "8j", 0.154, 0.3653, 0.4004], ["O", "8j", 0.1566, 0.3815, 0.9109]], "relaxed_in": "r²SCAN", "starting_structure": "a measured one from the Crystallography Open Database"}, "ground_state": {"method": "r²SCAN", "program": "our DFT code", "energy_above_hull_meV_per_atom": 0, "magnetic_order": "none"}, "run_times": {"this_property": ["Our DFT code, r²SCAN single point with Bader charges (41 atoms, 105 k-points): 36 s on 16 vCPUs (AMD EPYC)."]}}